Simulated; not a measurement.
{"reaction": "[NbO(O₂)(OH)₂(H₂O)₂]⁻ + H₂O₂ ⇌ [NbO(O₂)₂(H₂O)₂]⁻ + 2 H₂O", "what": "Exchange of hydroxide, oxide or water for H₂O₂, to give Nb(V) with 2 × peroxide, at a net charge of −1", "ligand": {"name": "peroxide", "as_a_neutral_molecule": "H₂O₂", "SMILES_without_its_movable_protons,_and_with_its_donors_numbered": "[O-:1][O-:2]"}, "about": "An equilibrium in water at 25 °C and infinite dilution, of the sort that decides what wet etches, cleans and polishes dissolve and keep in solution. A complex here has one central atom, and is given in its lowest form found, with whatever number of bound waters that has. Ions and ligands are crossed to fill series, so many of these species would really precipitate, polymerise or react further, or form too slowly to be seen, and none of that is considered.", "series": ["Exchange of hydroxide, oxide or water for H₂O₂, to give M(V) with 2 × peroxide, at a net charge of −1", "Exchange of hydroxide, oxide or water for L, with a charge of 0, to give Nb(V) with 2 × L, at a net charge of −1", "Exchange of hydroxide, oxide or water for H₂O₂, to give Nb(V) with n × peroxide, at a net charge of −1", "Exchange of hydroxide, oxide or water for H₂O₂, to give Nb(V) with 2 × peroxide, at a net charge of q"], "method": {"solvent": "There are two models of the water, both inside a continuum. The fuller one gives each solute 12 explicit outer waters, beyond any that are bound to its centre. The other has no outer waters. The continuum has no hydrogen bonds, and hydrates small or highly charged ions too weakly, so without outer waters a reaction that neutralises charge is often too favourable by many powers of ten.", "structures": "The learned potential OrbMol-v2, with a cheap continuum and corrections from DFT, searched the number of bound waters, the donors, the protons' places, the shape and the conformation. The lowest forms were then relaxed in B3LYP-D4 by PySCF, in C-PCM water with SMD's radii, with def2-SVP on H to F, def2-TZVP on heavier atoms (less the main groups' f functions), and diffuse functions on N, chalcogens and halogens. They were ranked by their free energy in ωB97M-V, the main method, less 8 kJ/mol for each bound water, which is our estimate of its gain from outer waters. The lowest was given outer waters, as were any close second and any likely form with one or two more bound waters, which may last only among outer ones. The lowest of those was then taken, by that method and the potential's vibrations, or by DFT's own where those were in doubt. It's used in every method. The model with no outer waters uses the form from which that cluster was begun, which needn't be its own lowest. Except under its clusters, a species is described below as it is with no outer waters.", "outer_waters": "The learned potential searched about 250 arrangements of the outer waters on that form, and B3LYP-D4 relaxed the whole of the likeliest cluster in which the solute keeps its protons and ligands. Its vibrations are from one-sided differences of DFT's forces, less the potential's estimate of their anharmonic error. A solute X has the chemical potential of X(H₂O)₁₂, less that of (H₂O)₁₂ at a twelfth of the liquid's concentration. One minimum so stands for the liquid's many arrangements. Bound waters may come off as it relaxes, which leaves more than 12 outer ones, and those further ones are subtracted at water's own chemical potential. The solute's conformation isn't searched again among the waters, so it may keep an inner hydrogen bond that they would really open. A free ligand, or an ion with only water's ligands, usually has the mean of two or three independent searches. Any CCSD(T) value with outer waters is ωB97M-V's, plus what CCSD(T) changes in the reaction without them, in which each proton is for this counted as H₃O⁺ less H₂O. There is none if a species has another form among the waters.", "free_energies": "All methods share the terms for nuclear motion: a rigid rotor with B3LYP-D4's unscaled harmonic vibrations, from differences of its forces, with Grimme's free-rotor entropy for modes under about 100 cm⁻¹. Small imaginary wavenumbers, which waters' nearly free turns often give, count as real. The terms include the spin's multiplicity and the symmetry number, which for a complex and its clusters is that of its donors on the nearest ideal polyhedron, halved if it's chiral and its ligand isn't. A linear complex has the whole molecule's, if that is larger. Other forms, conformers and orbital degeneracy aren't counted. Solutes are at 1 mol/L, and water is the pure liquid.", "stand_ins": "So it searched again, with a closed-shell element standing in for the centre, for the forms and outer waters of [NbO(O₂)(OH)₂(H₂O)₂]⁻, and for the forms and outer waters of [NbO(O₂)₂(H₂O)₂]⁻. DFT relaxed both results with the real element, and the second was taken if it was clearly lower or a new form.", "energies": "Final energies are single points by PySCF, in the def2-TZVPD basis with density fitting, in SMD's continuum of water at 25 °C, with SMD18's radii for Br and I and at least 2 Å for each metal. Elements past Kr have def2's scalar-relativistic core potentials, and there is no other relativity, no spin–orbit coupling and no counterpoise correction. The second continuum is C-PCM, with 1.2 times the van der Waals radii (1.32 Å for H, and at least 2.4 Å for metals) and no surface tensions. The values in a vacuum are on the same structures. There most ions with two or more negative charges don't bind their last electrons, which only the basis holds in. CCSD(T) is a composite estimate of its basis limit in a vacuum, with ωB97M-V's solvation energy added: Hartree–Fock in quadruple zeta, MP2's correlation extrapolated from triple and quadruple zeta (both by PySCF), and Psi4's DLPNO-CCSD(T) less its local MP2 in triple zeta, with its normal cut-offs, but for a tight one on pairs and looser ones on triples. The bases are jun-cc-pV(n+d)Z for H, B to F and Al to Cl, cc-pwCVnZ for the d block, and aug-cc-pwCVnZ less its highest diffuse shell for the heavier p block, with core potentials from Cu on. The d block's outer cores and the heavier p block's d shells are correlated, and other cores are frozen. On 14 small reactions of ours, the local approximation was 0.014 eV (0.6% of their mean size) from canonical CCSD(T) on average, and at most 0.04 eV (3%), and bound every complex a little too weakly. The local approximation can err more for a metal's oxo ions than for other species. On seven such reactions it was within 0.04 eV of canonical CCSD(T) for four, and off by 1.0, 2.2 and 2.3 powers of ten for the rest, the last being for HMnO₄'s pKa with no outer waters, which it puts at −2.0 against the canonical −4.3 (about 50% off).", "water": "With outer waters, a water molecule's chemical potential is the step from (H₂O)₁₂ to (H₂O)₁₃, by the means of about 16 searches of each. Without them, it's that of one molecule in the continuum, at 55.34 mol/L.", "properties": "Charges, spins and Wiberg's bond orders are of ωB97M-V's orbitals in SMD, in intrinsic atomic orbitals that are built on the free atoms' Hartree–Fock orbitals. The frontier levels are that calculation's too, where the lowest empty one is often a diffuse state, and the dipole is about the centre of mass.", "tests": "Of 464 species that were searched again with twice the starts, 13 came out over 14 kJ/mol lower with outer waters, which is 2.5 powers of ten in a constant, and 13 as much higher. The largest fall was 25 kJ/mol. Of 925 searches of outer waters on ions that had several, 1 ended over 25 kJ/mol above their middle one, or the lower of two. Such a stray is left out, but wouldn't be noticed in a complex with a ligand, which nearly always has only one. In 189 reactions with no outer waters, ωB97M-V/def2-QZVPPD was 2.9 kJ/mol from the main method on average (4.2% of their free energies' mean size). In 189 reactions with no outer waters, ωB97M-V by Psi4 was 0.9 kJ/mol from the main method on average (1.3% of their free energies' mean size).", "runs": "The runs below include those on rival forms, whose warnings needn't apply to the forms that are used."}, "results": [{"model": "with 12 outer waters", "equation": "[NbO(O₂)(OH)₂(H₂O)₂]⁻ + H₂O₂ ⇌ [NbO(O₂)₂(H₂O)₂]⁻ + 2 H₂O", "known_error": "We found too few measured constants of this sort to check it. As a rough guide, this is the check of our binding constants. Against 553 binding constants that were measured, or follow from measured constants, ωB97M-V's values with 12 outer waters were 2.5 powers of ten off on average (50% of their mean size), with a mean error of +1.8.", "scatter": "Independent searches of one solute's outer waters scatter by about 6 kJ/mol, which here is a standard deviation of about 1.5 in the value.", "log₁₀ K of exchange": {"ωB97M-V": 5.4, "PBE0-D3(BJ)": 7.2, "r²SCAN-D4": 6.3, "CCSD(T)": 7.0}, "agreement": "The 4 methods agree in sign, and span 1.8, or 33% of ωB97M-V's value. They share the structures and the model of the water, whose errors aren't in that spread."}, {"model": "with no outer waters", "equation": "[NbO(O₂)(OH)₂(H₂O)₂]⁻ + H₂O₂ ⇌ [NbO(O₂)₂(H₂O)₂]⁻ + 2 H₂O", "known_error": "We found too few measured constants of this sort to check it. As a rough guide, this is the check of our binding constants. Against 553 binding constants that were measured, or follow from measured constants, ωB97M-V's values with no outer waters were 9.3 powers of ten off on average (185% of their mean size), with a mean error of +9.3.", "log₁₀ K of exchange": {"ωB97M-V": 4.8, "PBE0-D3(BJ)": 5.6, "r²SCAN-D4": 5.8, "LC-ωPBE-D3(BJ)": 5.0, "CCSD(T)": 6.3}, "agreement": "The 5 methods agree in sign, and span 1.5, or 31% of ωB97M-V's value. They share the structures and the model of the water, whose errors aren't in that spread.", "in_another_continuum": {"ωB97M-V in C-PCM": 3.6}}], "free_energy's_parts_kJ_per_mol": {"ωB97M-V energy in a vacuum": 17.1, "ωB97M-V SMD solvation": -30.6, "B3LYP-D4 nuclear motion, with spin and symmetry": -13.8, "total with no outer waters": -27.4, "ωB97M-V change to the model with outer waters": -3.6, "total with 12 outer waters": -31.1}, "species": [{"species": "[NbO(O₂)(OH)₂(H₂O)₂]⁻", "spin": "singlet", "coordination_number": 7, "shape": "distorted pentagonal bipyramidal", "opposite_each_other": ["H₂O and O", "H₂O and O of O₂", "H₂O and O of O₂"], "bonds_to_the_centre": [{"donor": "O of O₂", "B3LYP-D4_lengths_Å": [2.003, 2.004], "ωB97M-V_bond_orders": [0.67, 0.67]}, {"donor": "O", "B3LYP-D4_lengths_Å": [1.759], "ωB97M-V_bond_orders": [1.69]}, {"donor": "OH", "B3LYP-D4_lengths_Å": [2.046, 2.046], "ωB97M-V_bond_orders": [0.61, 0.61]}, {"donor": "H₂O", "B3LYP-D4_lengths_Å": [2.321, 2.498], "ωB97M-V_bond_orders": [0.26, 0.15]}], "ωB97M-V_charges_e": {"Nb": 1.73, "O₂": -1.06, "H₂O, on average": 0.12, "OH, on average": -0.56, "O": -0.8}, "most_positive_proton": {"on": "O", "ωB97M-V_charge_e": 0.43, "B3LYP-D4_bond_length_Å": 0.972}, "ωB97M-V_levels_eV": {"highest filled": -8.924, "lowest empty": 0.779}, "ωB97M-V_dipole_D": 13.94, "ωB97M-V_SMD_solvation_energy_kJ_per_mol": -394.3, "CCSD_T1_diagnostic": 0.0214, "B3LYP-D4_zero_point_energy_kJ_per_mol": 215.0, "symmetry_number": 1, "searched": {"relaxations by the learned potential": 792, "constitutions ranked by DFT": 105, "forms that DFT began to relax": 21}, "other_forms": [{"form": "[NbO(O₂)(OH)₂]⁻", "spin": "singlet", "shape": "trigonal bipyramidal", "donors": {"O of O₂": 2, "O": 1, "OH": 2}, "free_energy_above_it_with_no_outer_waters_kJ_per_mol": {"ωB97M-V": -14.9, "PBE0-D3(BJ)": -26.6, "r²SCAN-D4": -12.2, "LC-ωPBE-D3(BJ)": -22.7}}, {"form": "[NbO(O₂)(OH)₂(H₂O)]⁻", "spin": "singlet", "shape": "octahedral", "donors": {"O of O₂": 2, "O": 1, "OH": 2, "H₂O": 1}, "free_energy_above_it_with_no_outer_waters_kJ_per_mol": {"ωB97M-V": -6.6, "PBE0-D3(BJ)": -11.4, "r²SCAN-D4": -3.9, "LC-ωPBE-D3(BJ)": -9.6}}], "forms_compared_with_outer_waters": {"about": "Each is from its own search, and as DFT left it. Their free energies are by ωB97M-V and the learned potential's vibrations, and are unsure by about 10 kJ/mol. ", "forms": [{"form": "[NbO(O₂)(OH)₂(H₂O)₂]⁻", "spin": "singlet", "shape": "pentagonal bipyramidal", "donors": {"O of O₂": 2, "H₂O": 2, "OH": 2, "O": 1}, "free_energy_kJ_per_mol": 0}, {"form": "[NbO(O₂)(OH)₂]⁻", "spin": "singlet", "shape": "trigonal bipyramidal", "donors": {"O of O₂": 2, "O": 1, "OH": 2}, "free_energy_kJ_per_mol": 8}]}, "its_clusters_with_outer_waters": [{"hydrogen_bonds_given_to_the_outer_waters": 5, "hydrogen_bonds_taken_from_them": 9, "ωB97M-V_charge_on_them_e": -0.28, "B3LYP-D4_bonds_to_the_centre_Å": {"O of O₂": [1.998, 2.015], "O": [1.768], "OH": [2.051, 2.063], "H₂O": [2.316, 2.399]}, "ωB97M-V_chemical_potential_less_that_with_no_outer_waters_kJ_per_mol": -17.4}]}, {"species": "H₂O₂", "spin": "singlet", "the_ligands'_movable_protons_are_on": {"O": 2}, "most_positive_proton": {"on": "O", "ωB97M-V_charge_e": 0.427, "B3LYP-D4_bond_length_Å": 0.975}, "ωB97M-V_most_negative_donor's_charge_e": -0.43, "ωB97M-V_levels_eV": {"highest filled": -11.226, "lowest empty": 1.436}, "ωB97M-V_dipole_D": 2.77, "ωB97M-V_SMD_solvation_energy_kJ_per_mol": -37.8, "CCSD_T1_diagnostic": 0.012, "B3LYP-D4_zero_point_energy_kJ_per_mol": 68.7, "symmetry_number": 2, "searched": {"relaxations by the learned potential": 88, "constitutions ranked by DFT": 1, "forms that DFT began to relax": 1}, "its_clusters_with_outer_waters": [{"hydrogen_bonds_given_to_the_outer_waters": 2, "hydrogen_bonds_taken_from_them": 3, "ωB97M-V_charge_on_them_e": 0.06, "ωB97M-V_chemical_potential_less_that_with_no_outer_waters_kJ_per_mol": 17.4}, {"hydrogen_bonds_given_to_the_outer_waters": 2, "hydrogen_bonds_taken_from_them": 3, "ωB97M-V_charge_on_them_e": 0.05, "ωB97M-V_chemical_potential_less_that_with_no_outer_waters_kJ_per_mol": 14.0}, {"hydrogen_bonds_given_to_the_outer_waters": 2, "hydrogen_bonds_taken_from_them": 3, "ωB97M-V_charge_on_them_e": 0.04, "ωB97M-V_chemical_potential_less_that_with_no_outer_waters_kJ_per_mol": 11.1}]}, {"species": "[NbO(O₂)₂(H₂O)₂]⁻", "spin": "singlet", "coordination_number": 7, "shape": "irregular, and nearest to pentagonal bipyramidal", "opposite_each_other": ["H₂O and O", "O of O₂ and O of O₂"], "bonds_to_the_centre": [{"donor": "O of O₂", "B3LYP-D4_lengths_Å": [1.996, 1.996, 2.022, 2.023], "ωB97M-V_bond_orders": [0.68, 0.67, 0.63, 0.62]}, {"donor": "O", "B3LYP-D4_lengths_Å": [1.756], "ωB97M-V_bond_orders": [1.69]}, {"donor": "H₂O", "B3LYP-D4_lengths_Å": [2.238, 2.505], "ωB97M-V_bond_orders": [0.29, 0.15]}], "ωB97M-V_charges_e": {"Nb": 1.68, "O₂, on average": -1.09, "H₂O, on average": 0.14, "O": -0.79}, "most_positive_proton": {"on": "O", "ωB97M-V_charge_e": 0.447, "B3LYP-D4_bond_length_Å": 0.972}, "ωB97M-V_levels_eV": {"highest filled": -8.864, "lowest empty": 0.79}, "ωB97M-V_dipole_D": 12.67, "ωB97M-V_SMD_solvation_energy_kJ_per_mol": -401.1, "CCSD_T1_diagnostic": 0.0223, "B3LYP-D4_zero_point_energy_kJ_per_mol": 163.6, "symmetry_number": 1, "searched": {"relaxations by the learned potential": 1056, "constitutions ranked by DFT": 126, "forms that DFT began to relax": 38}, "other_forms": [{"form": "[Nb(O₂)₂(OH)₂(H₂O)]⁻", "spin": "singlet", "shape": "pentagonal bipyramidal", "donors": {"O of O₂": 4, "OH": 2, "H₂O": 1}, "free_energy_above_it_with_no_outer_waters_kJ_per_mol": {"ωB97M-V": -7.8, "PBE0-D3(BJ)": -9.0, "r²SCAN-D4": -13.5, "LC-ωPBE-D3(BJ)": -8.7}}, {"form": "[Nb(O₂)₂(OH)₂]⁻", "spin": "singlet", "shape": "pentagonal pyramidal", "donors": {"O of O₂": 4, "OH": 2}, "free_energy_above_it_with_no_outer_waters_kJ_per_mol": {"ωB97M-V": -6.1, "PBE0-D3(BJ)": -15.6, "r²SCAN-D4": -11.8, "LC-ωPBE-D3(BJ)": -11.7}}], "B3LYP-D4_harmonic_wavenumbers_cm⁻¹": "88 114 125 135 152 174 191 203 205 218 258 261 318 357 446 453 490 512 546 589 618 865 874 903 1560 1570 3724 3760 3802 3841", "B3LYP-D4_atoms_Å": "Nb 0.000 0.000 0.000; O 0.246 -1.856 -0.765; O -0.883 -1.133 -1.386; O 0.377 1.986 0.016; O -0.795 1.639 -0.816; O 1.801 0.287 -1.717; O -0.921 -0.264 1.471; O 1.960 -0.318 1.032; H 1.808 1.152 -2.155; H 1.794 -0.368 -2.432; H 2.733 -0.108 0.479; H 2.090 0.146 1.876", "forms_compared_with_outer_waters": {"about": "Each is from its own search, and as DFT left it. Their free energies are by ωB97M-V and the learned potential's vibrations, and are unsure by about 10 kJ/mol. ", "forms": [{"form": "[NbO(O₂)₂(H₂O)₂]⁻", "spin": "singlet", "shape": "pentagonal bipyramidal", "donors": {"O of O₂": 4, "H₂O": 2, "O": 1}, "free_energy_kJ_per_mol": 0}, {"form": "[Nb(O₂)₂(OH)₂(H₂O)]⁻", "spin": "singlet", "shape": "pentagonal bipyramidal", "donors": {"O of O₂": 4, "OH": 2, "H₂O": 1}, "free_energy_kJ_per_mol": 4}]}, "its_clusters_with_outer_waters": [{"hydrogen_bonds_given_to_the_outer_waters": 4, "hydrogen_bonds_taken_from_them": 7, "ωB97M-V_charge_on_them_e": -0.15, "B3LYP-D4_bonds_to_the_centre_Å": {"O of O₂": [1.997, 2.007, 2.026, 2.043], "O": [1.771], "H₂O": [2.176, 2.373]}, "ωB97M-V_chemical_potential_less_that_with_no_outer_waters_kJ_per_mol": -25.0}], "the_first_cluster's_B3LYP-D4_atoms_Å": "Nb 0.000 0.000 0.000; O 0.028 -1.832 -0.904; O -1.131 -1.025 -1.304; O 0.346 1.983 0.226; O -0.871 1.707 -0.562; O 1.468 0.463 -1.806; O -0.807 -0.351 1.537; O 1.964 -0.450 0.821; H 1.278 1.253 -2.375; H 1.683 -0.294 -2.393; H 2.593 -0.946 0.227; H 1.961 -0.985 1.675; O -0.647 -2.515 3.086; H -0.830 -1.678 2.581; H -1.298 -2.556 3.802; O -2.553 3.175 0.984; H -2.313 2.786 1.854; H -2.046 2.609 0.353; O 2.078 -2.037 2.932; H 1.143 -2.232 3.168; H 2.358 -2.824 2.414; O 2.514 -4.071 1.055; H 1.533 -4.155 0.907; H 2.854 -4.973 1.152; O -1.401 5.507 0.075; H -1.161 6.084 0.816; H -1.820 4.713 0.494; O 0.918 4.332 -1.006; H 0.844 3.486 -0.502; H 0.120 4.829 -0.714; O -0.185 -3.996 0.745; H -0.424 -3.609 1.615; H -0.202 -3.221 0.130; O -1.714 1.654 3.208; H -1.361 0.926 2.642; H -0.933 2.034 3.637; O 0.917 2.721 -3.234; H 1.633 2.994 -3.827; H 0.895 3.408 -2.521; O 1.924 -2.090 -2.852; H 1.134 -2.140 -2.263; H 2.658 -2.187 -2.209; O 3.549 -2.132 -0.561; H 4.509 -2.055 -0.460; H 3.278 -2.916 -0.018; O -3.088 -2.598 -0.121; H -2.534 -3.270 0.306; H -2.436 -1.992 -0.543"}], "run_times": ["a search by a learned potential (OrbMol-v2, with a cheap continuum), with single points by B3LYP-D4 in C-PCM water in PySCF, 4 runs (3 to 17 atoms): 18 to 192 s each on 8 vCPUs (AMD EPYC, Intel Xeon).", "relaxation of the likeliest forms by B3LYP-D4 in C-PCM water, in PySCF, 8 runs (14 to 15 atoms): 116 to 581 s each on 8 vCPUs (AMD EPYC, Intel Xeon).", "a search by a learned potential (OrbMol-v2, with a cheap continuum), with single points and forces by B3LYP-D4 in C-PCM water in PySCF, 4 runs (14 to 18 atoms): 288 to 434 s each on 8 vCPUs (AMD EPYC, Intel Xeon).", "a search by a learned potential (OrbMol-v2, with a cheap continuum and a closed-shell stand-in for the centre), with single points by B3LYP-D4 in C-PCM water in PySCF, 2 runs (14 to 15 atoms): 161 to 232 s each on 8 vCPUs (AMD EPYC).", "a search by a learned potential (OrbMol-v2, with a cheap continuum and a closed-shell stand-in for the centre), with single points and forces by B3LYP-D4 in C-PCM water in PySCF, 4 runs (14 to 18 atoms): 130 to 674 s each on 8 vCPUs (AMD EPYC, Intel Xeon).", "relaxation of the likeliest forms by B3LYP-D4 in C-PCM water, in PySCF, 4 runs (3 to 9 atoms): 17 to 414 s each on 4 vCPUs (AMD EPYC, Intel Xeon).", "vibrations by B3LYP-D4 in C-PCM water, in PySCF, 5 runs (3 to 11 atoms): 5 to 231 s each on 4 vCPUs (AMD EPYC, Intel Xeon).", "def2-TZVPD single points in PySCF, in four functionals in SMD water, and in ωB97M-V also in C-PCM and a vacuum, 27 runs (3 to 15 atoms): 11 to 582 s each on 4 vCPUs (AMD EPYC, Intel Xeon).", "vibrations by B3LYP-D4 in C-PCM water, in PySCF, 3 runs (12 to 14 atoms): 92 to 216 s each on 16 vCPUs (AMD EPYC).", "a search of outer waters by a learned potential (OrbMol-v2, with a cheap continuum), 7 runs (40 to 50 atoms): 431 to 798 s each on 32 vCPUs (AMD EPYC, Intel Xeon).", "relaxation with outer waters by B3LYP-D4 in C-PCM water, in PySCF, 11 runs (40 to 50 atoms): 251 to 1,216 s each on 16 vCPUs (AMD EPYC, Intel Xeon).", "a search of outer waters by a learned potential (OrbMol-v2, with a cheap continuum), with a closed-shell stand-in for the centre, 4 runs (44 to 50 atoms): 808 to 1,631 s each on 32 vCPUs (AMD EPYC).", "def2-TZVPD single points in PySCF, in three functionals in SMD water, 4 runs (44 to 50 atoms): 764 to 1,017 s each on 16 vCPUs (AMD EPYC, Intel Xeon).", "vibrations with outer waters by B3LYP-D4 in C-PCM water, in PySCF, 7 runs (40 to 50 atoms): 796 to 1,740 s each on 32 vCPUs (AMD EPYC, Intel Xeon).", "def2-TZVPD single points in PySCF, in three functionals in SMD water, 3 runs (40 atoms): 822 to 1,223 s each on 8 vCPUs (AMD EPYC)."]}